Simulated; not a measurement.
{"formula": "W2RhPt2", "space_group": "C2/m", "property": "optical response and colour of a metal", "method": {"name": "r²SCAN", "program": "dft", "known_error": "In our tests on 21 metals, its reflectance near 633 nm missed the measured one by 4 percentage points in the median, but by 19 to 28 in copper, TiN and AuAl₂, and in an earlier test by 38 in VN."}, "notes": ["The spectrum is that of independent particles, without local fields or spin–orbit coupling. The free electrons' damping isn't calculated, but taken as 0.1 eV. The transitions between bands are smeared by 0.1 eV, and their lifetimes, which would smooth peaks and dips, are left out.", "A reflectance is a flat surface's at normal incidence, and the colour is that of its mirror reflection in daylight. They and ε are means over polarisations. The film is free-standing and has that mean ε, and the sunlight is AM1.5G. The sphere is far smaller than the wavelength, and a value for a range is a mean over photon energy.", "The lowest plasmon is taken as the first energy at which ε₁ rises through zero with an ε₂ under 2, or under 5 if that zero is sharp."], "values": {"unscreened_plasma_energy_of_free_electrons_eV": 5.52, "least_unscreened_plasma_energy_over_polarisations_eV": 3.93, "polarisation_of_plasmon_and_onset": "in the direction in which the crystal conducts best", "lowest_plasmon_eV": null, "interband_onset_eV": null, "reflectance_percent": {"450 nm": 61, "550 nm": 61, "633 nm": 62, "650 nm": 63}, "permittivity_at_633_nm": {"ε1": -2.1, "ε2": 28}, "interband_ε2": {"0.5 eV": 93, "0.75 eV": 76, "1 eV": 63, "1.25 eV": 41, "1.5 eV": 36, "2 eV": 27, "3 eV": 23, "5 eV": 11}, "plasmonic_quality_−ε1/ε2_at_633_nm": 0.08, "colour_CIELAB": {"L*": 82, "a*": 0, "b*": 1, "C*": 1}, "sunlight_absorbed_by_an_opaque_piece_percent": 34, "daylight_through_a_10_nm_film_percent": 15, "width_of_hyperbolic_range_eV": 0.0, "absorption_of_a_small_sphere_in_water_um2_per_um3": {"400 to 700 nm": 9.6, "700 to 1350 nm": 3.2}, "mean_interband_ε2_from_800_to_2500_nm": 59}, "structure": {"cell": {"a": 9.184, "b": 2.728, "c": 6.825, "beta": 118.52}, "sites": [["W", "4i", 0.1995, 0, 0.7972], ["Rh", "2a", 0, 0, 0], ["Pt", "4i", 0.4039, 0, 0.6073]], "relaxed_in": "r²SCAN", "starting_structure": "a calculated one from the Alexandria database"}, "ground_state": {"method": "r²SCAN", "program": "dft", "energy_above_hull_meV_per_atom": 100, "magnetic_order": "none"}, "notes_on_the_results": {"notes": ["The free electrons' plasma energy is 5.52 eV (6.8 along b, 5.4 perpendicular to the ab plane and 3.9 along a). The plasmon is given for light polarised in the direction in which the crystal conducts best. That polarisation's ε₁ first rises through zero at 14.01 eV, but with an ε₂ of 2.0 that is too damped to count as a plasmon. With such a loss a zero counts only if its width is under a fifth of its energy, and this one's width is 8.20 eV. That polarisation has no plasmon up to 24 eV.", "For light polarised in the direction in which the crystal conducts best, the ε₂ of the transitions between bands is already over 1 at 0.3 eV, the lowest energy that is looked at, so no onset is given.", "At 633 nm, by axis, ε is −14 + 26i along b, −3.9 + 31i at 40° from c and 12 + 27i at 11° from a. Depending on the polarisation, the reflectance runs from 54 to 69%, a contrast of 15 points.", "The absorption of a small sphere of it in water has no strong, clear peak between 0.5 and 5 eV, but rises to 45 μm² per μm³ by 5 eV. The sphere's plasmon needs ε₁ near −3.5 and a small ε₂.", "From 1.08 eV to 3.52 eV, ε₁ is negative for one polarisation and positive for another, and that is the widest of several such stretches. But to count as hyperbolic it has to be larger in size than ε₂ in both, and no such range is 0.05 eV wide. Within that stretch it comes nearest at 2.02 eV, where ε is −13 + 26i along b and 13 + 27i at 12° from a."]}, "run_times": {"this_property": ["r²SCAN single point with independent-particle optics (5 atoms, 800 k-points, 92 bands, k·p interpolation between the k-points): 2.6 min on 4 vCPUs (Intel Xeon)."]}}